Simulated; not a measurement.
{"formula": "In2O3", "space_group": "Ia-3", "property": "point defect", "of": {"defect": "interstitial Ti"}, "method": {"name": "DD-RSH-CAM supercell at one k-point, with the atoms relaxed from where r²SCAN left them after a search in PBEsol, and corrected for its size", "program": "VASP 6.6.1, with our DFT code for the band gap and the permittivities, and pydefect 0.10.1 for the correction", "known_error": "Only four levels of V to Ni in semiconductors were checked, which were 0.5 eV from measured ones on average and up to 1.2; those tests had no relaxation in the hybrid. This method failed a later check on impurities of many sorts, though it would have passed without the cases in Ge. It missed 6 of 24 measured levels, and we allowed at most a fifth. With each missed one put at a band edge, it was off by 19% of the gap on average, and a guess of mid-gap by 28%. That leaves out 82 more, which it hadn't settled or hadn't been run for. Of the 17 in hosts other than Ge it missed 3, and was off by 14%, against that guess's 25%."}, "notes": ["Charges from +4 to +2 were calculated, in a supercell of 80 atoms whose images lie 10.2 Å apart. There, at one mean-value k-point, away from Γ, VASP relaxed ten defect structures with PBEsol, and then, with r²SCAN, the best at each charge that the defect held. A relaxation stops, often at its first step in the second functional, once it is predicted to gain under 4 meV more in the first or 8 meV in the second, and that gain is counted. One that runs out of steps may have up to 50 meV left. The size correction (after Kumagai and Oba) uses a static permittivity of 10.5.", "Each charge's spin was chosen at a k-point that splits degenerate levels, and in PBEsol unless another came close there, so a higher one may be the true one. Only its likeliest places were calculated, so a lower one may have been missed. Only the nearest neighbours are listed, so longer bonds may be left out.", "The remaining notes are on the crystal's structure and ground state.", "The gap of an oxide of Zn, Cd, In or tetravalent Sn in r²SCAN is often half the real one."], "caution": "Some of these results are doubtful; see the notes after them.", "values": {"stable_charges": null, "transition_levels": null}, "structure": {"cell": {"a": 10.158}, "sites": [["In", "8a", 0, 0, 0], ["In", "24d", 0.2839, 0, 0.25], ["O", "48e", 0.0954, 0.1402, 0.6321]], "relaxed_in": "r²SCAN", "starting_structure": "a measured one from the Crystallography Open Database"}, "ground_state": {"method": "r²SCAN", "program": "our DFT code", "energy_above_hull_meV_per_atom": 0, "magnetic_order": "none"}, "notes_on_the_results": {"notes": ["The defect's levels aren't settled, since at a charge of +4 a run didn't finish or didn't settle. The study goes on without counting those runs of the defect, so none of the numbers below is settled.", "VASP then relaxed the perfect cell and four of the defect's structures in DD-RSH-CAM, on the same lattice. The perfect cell's atoms moved by up to 0.02 Å, which gained 0.05 eV, and the defect's structures were given the same moves beforehand. The valence-band top is the perfect cell's highest level, moved by r²SCAN's step from its k-point to the true top. The gap of 3.70 eV is DD-RSH-CAM's by our DFT code on r²SCAN's structure, plus the 0.01 eV by which relaxing widened it at the cell's k-point. DD-RSH-CAM's share of exact exchange falls from 100% at short range to 23% at long range, which is the inverse of the crystal's electronic permittivity, and is half way between at 0.3 Å.", "As the Fermi level rises through the gap, the defect's charge goes from +4 to +3, then +2, then +1, then 0. (+4/+3) lies 2.53 eV above the valence-band top and 1.17 eV below the conduction-band bottom. (+3/+2) isn't settled: at a charge of +2, a further electron may well be held like the one before it, but this method can't show by how much. (+2/+1) isn't settled: at a charge of +2, a further electron may well be held like the one before it, but this method can't show by how much. (+1/0) isn't settled: at a charge of +1, a further electron may well be held like the one before it, but this method can't show by how much. It isn't known whether the defect can turn negative.", "Counting from the valence-band top, the study from r²SCAN's energies, in HSE06's gap of 2.6 eV, has (+4/+3) at 1.65 eV; (+3/+2) not settled; (+2/+1) not settled; (+1/0) not settled. That puts (+4/+3) 0.94 eV below HSE06's conduction-band bottom. That study's energy at a charge of +3 isn't plain r²SCAN's, whose self-interaction tends to spread a carrier. The trapped electron's energy is taken from its orbital, as calculated in the same structure without that carrier.", "At a charge of +4, it has 6 O at 1.96 Å. At a charge of +3, with one unpaired electron and 97% of the atoms' spin on one Ti, it has 6 O at 2.03 to 2.08 Å.", "The defect's own relaxation in DD-RSH-CAM gained 0.11 eV at +4 and 0.09 eV at +3. With self-interaction taken out, the study in r²SCAN traps an electron 0.94 eV from the conduction-band bottom, at a charge of +3. Methods can differ by half an eV or more on such a carrier, even on one structure.", "At a charge of +3 the defect can capture a hole from the valence-band top, which frees 2.53 eV. Its luminescence isn't settled, since its levels aren't, so these numbers are only for information. The atoms then move, by 2.5 amu^½ Å in mass-weighted distance, and give 1.40 eV to phonons, so the emission peaks at 1.13 eV. Of that relaxation, 0.40 eV is the correction for the cell's size, mostly for the ions' polarisation beyond it. The motion and its forces are only those within the cell. By the forces that set off that motion, the phonons' mean energy is 64 meV, and so the Huang–Rhys factor is 22. That makes the band 0.70 eV wide at half its height in the cold, and 0.77 eV at 300 K. The two states' parabolas cross 0.23 eV up, which is the classical barrier to capture without light. Any error in DD-RSH-CAM's gap passes into these energies.", "At a charge of +4 at least one starting structure didn't settle, or rearranged the whole cell, and is left out. Where Ti has a partly filled d or f shell, its levels are less sure, since its starting structures and spins come from semilocal functionals, and a hybrid too can misplace such a shell.", "These further numbers aren't settled. A state at a charge of +2 isn't counted, since a carrier is held only weakly or loosely, and a distortion that wasn't calculated might trap it. If it is counted, then by DD-RSH-CAM's own states, at +4, +3 and +2, (+3/+2) lies 0.54 eV inside the conduction band, and the uncounted state at a charge of +2 misses being stable by 0.54 eV. The energy of so spread an electron depends on the cell. At its one k-point, the perfect crystal's lowest empty level lies 0.98 eV above the conduction-band bottom, and the electron gains up to 0.41 eV by exchange with itself.", "No functional gave this defect settled charges or levels, so there are none to compare.", "Across a series of dopants between the atoms in this crystal, r²SCAN and HSE06 agree on the trend of the levels that both give as values. Among 5 dopants, 11 pairs of those levels have the same charges and lie at least 5% of the gap apart in some functional, and both put 11 of these pairs in the same order. That leaves out any level that one of them doesn't settle, on which they may agree less. On whether a dopant can turn positive, negative, both or neither anywhere in the gap, they agree for 7 of the 7 whose stable charges both give. DD-RSH-CAM has too few of those levels to be compared."]}, "run_times": {"this_property": ["Our DFT code, r²SCAN DFPT permittivity and Born charges with their ground state (40 atoms, 3×3×3 k-mesh, further k-points of its own for the field's response): 66 s on 16 vCPUs (AMD EPYC).", "Our DFT code, RPA@r²SCAN dielectric matrix at one q-point with its ground state (40 atoms, 1 k-point, 2,186 empty bands, 100 eV screening cutoff): 75 s on 16 vCPUs (AMD EPYC).", "Our DFT code, DD-RSH-CAM single point (40 atoms, 3×3×3 k-mesh): 2.2 min on 16 vCPUs (AMD EPYC).", "Our DFT code, DD-RSH-CAM's screened stand-in single point with band energies (40 atoms, 3×3×3 k-mesh, bands at 4 k-points): 3.5 min on 32 vCPUs (AMD EPYC).", "Our DFT code, r²SCAN single point (40 atoms, 3×3×3 k-mesh): 7 s on 4 vCPUs (AMD EPYC).", "Our DFT code, HSE06 single point with band energies (40 atoms, 3×3×3 k-mesh, bands at 4 k-points): 1.7 min on 32 vCPUs (AMD EPYC).", "Our DFT code, r²SCAN single point with band energies (40 atoms, 32 k-points, bands at 4 k-points): 18 s on 4 vCPUs (AMD EPYC).", "Our DFT code, r²SCAN DFPT Γ-point phonons, permittivity and Born charges with their ground state (40 atoms, 3×3×3 k-mesh, further k-points of its own for the field's response): 2.6 min on 16 vCPUs (AMD EPYC).", "pydefect, finite-size charge corrections, 22 runs: 1 to 7 s each on 4 vCPUs (AMD EPYC), summing to 59 s.", "Its runs, timed or not, include those on the perfect crystal, and the semilocal search for the defect's structures."]}}